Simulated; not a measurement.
{"material": "amorphous Al oxynitride with 40% N", "nominal_atomic_percent": {"Al": 44.44, "N": 22.22, "O": 33.33}, "how_its_cells_were_made": "The learned potential PET-MAD-S 1.6 cooled 6 melts of about 99 atoms (starting temperature 3400 to 4000 K) at 75 to 89 K/ps, with its pressure corrected to DFT's, to 45% of their starting temperature, and then to 300 K in a few ps. VASP, in r²SCAN+rVV10 without spin, then relaxed each glass's atoms and volume at 0 K. Springs kept the hot anions from pairing. So fast a quench leaves more disorder than a real glass has, and the composition may really crystallise or unmix.", "cells": 6, "density": {"method": "The volume that VASP's r²SCAN+rVV10 gave after the learned potential's quench.", "known_error": "It was 4% from the measured density (root mean square) in 45 oxide glasses and dense films.", "g_per_cm3": 3.1}, "thermal_conductivity": {"method": "Calculated by the harmonic theory of Allen and Feldman, in r²SCAN+rVV10 without spin, by our plane-wave PAW DFT code. That relaxed each cell's atoms again at its volume, to 0.003 eV/Å, and found its force constants by perturbation theory, at 500 eV and Γ. They were interpolated to 4×4×4 wavevectors, with the long-ranged forces of the Born charges. A mode's diffusivity sums its couplings to the others by the heat flux, and we gave that sum's delta function a Gaussian's standard deviation of 1.6 to 1.7 meV, which is four spacings of the lower half of the modes. The modes have Bose–Einstein statistics, and the structure is frozen at every temperature. Anharmonicity, the long free paths of sound waves, any electrons' heat and a film's interfaces are left out.", "known_error": "It usually reads low, and it failed its check on films. For about 55 bulk oxide glasses at room temperature, it gave a median 0.8 of the measured value, and 0.65 to 1.1 for eight in ten. About a quarter of those were measured as diffusivities, which we multiplied by our own heat capacities. For 19 oxide and nitride films the median was 0.8 too, but that range was 0.5 to 1.6, and it predicted the changes between one laboratory's films no better than assuming none. In–Zn and In–Ga–Zn oxides read 0.45 to 0.75, and no oxide of Hf or Zr could be checked. Other temperatures are nearly unchecked, and the cold values can be much lower still, as Si₃N₄'s was at 100 K.", "numerical_tests": "In tests on three to fourteen oxide cells each, other k-points, a higher cutoff or HSE06 moved the value at 300 K by under 2%. Twice the atoms moved Al₂O₃'s by 2%, and SiO₂'s by −1 ± 8%. VASP's force constants, with our own sum, agreed within 3% in two cells.", "cautions": ["Some of these results are doubtful; see the notes after them."], "at_300_k_w_per_m_k": 1.57, "its_standard_error_over_the_cells": 0.02, "by_cell_at_300_k_w_per_m_k": {"1": 1.55, "2": 1.53, "3": 1.55, "4": 1.6, "5": 1.54, "6": 1.64}, "thermal_diffusivity_at_300_k_mm2_per_s": 0.656, "by_temperature_w_per_m_k": {"100 K": 0.574, "150 K": 0.934, "200 K": 1.21, "250 K": 1.42, "300 K": 1.57, "400 K": 1.76, "500 K": 1.87, "600 K": 1.94}, "notes_on_the_results": {"cautions": ["In cells 2, 3, 4, 5 and 6, halving or doubling the Gaussian changes the value at 100 K by 12 to 18%."]}}, "minimum_thermal_conductivity": {"method": "Cahill and Pohl's formula, for comparison, with the speeds of sound from Voigt's averages of VASP's r²SCAN+rVV10 elastic constants. For those a learned potential proposed how the ions follow a strain.", "known_error": "For about 75 oxides and nitrides, the value at 300 K was a median 1.0 times the measured one, and 0.7 to 1.6 for eight in ten. Such cells' Young's moduli average about a fifth under the measured ones, so the speeds are probably a tenth low.", "longitudinal_and_transverse_speeds_km_per_s": [8.89, 4.91], "at_300_k_w_per_m_k": 1.5, "at_high_temperature_w_per_m_k": 2.1}, "thermodynamics": {"method": "Our harmonic sums over the same r²SCAN+rVV10 modes of our DFT code, at constant volume.", "known_error": "They weren't checked against measurements. They leave out anharmonicity, expansion, the glass transition and the configurational entropy.", "heat_capacity_j_per_g_k": {"100 K": 0.2, "150 K": 0.372, "200 K": 0.531, "250 K": 0.665, "300 K": 0.771, "400 K": 0.918, "500 K": 1.01, "600 K": 1.06}, "vibrational_entropy_at_300_k_j_per_k_and_mole_of_atoms": 12.3, "zero_point_energy_mev_per_atom": 93.1}, "vibrations": {"method": "Our sums over the same harmonic r²SCAN+rVV10 modes and Allen–Feldman diffusivities of our DFT code, with the cells pooled. A participation ratio is 1 where all atoms share a mode's energy equally.", "known_error": "They weren't checked against measurements. In four cells of various glasses, VASP's wavenumbers agreed within about 5 cm⁻¹ (root mean square). So small a cell describes the lowest band poorly, and overstates a localised mode's participation ratio.", "columns": ["per cent of the modes", "their mean diffusivity in mm²/s", "per cent of the conductivity at 300 K", "their mean participation ratio at Γ", "per cent of the infrared intensity at Γ, by the Born charges of every cell"], "by_wavenumber_per_cm": {"0 to 100": [1.3, 2.263, 7.2, 0.18, 0.2], "100 to 200": [9.1, 0.925, 19.3, 0.46, 1.6], "200 to 300": [14.5, 0.779, 24.1, 0.48, 3.6], "300 to 400": [14.4, 0.727, 20.1, 0.48, 6.5], "400 to 500": [11.9, 0.618, 12.2, 0.47, 8.1], "500 to 600": [12.6, 0.447, 7.9, 0.43, 15.8], "600 to 700": [12.7, 0.301, 4.4, 0.36, 28.3], "700 to 800": [10.9, 0.261, 2.6, 0.29, 21.8], "800 to 900": [8.4, 0.265, 1.6, 0.23, 10.2], "900 to 1000": [4.1, 0.259, 0.6, 0.14, 3.6], "1000 to 1100": [0.2, 0.06, 0.0, 0.03, 0.3]}}, "dielectric_response": {"method": "Perturbation theory in r²SCAN+rVV10 by our DFT code, on a shifted 2×2×2 mesh, with the ions' part from the harmonic modes at Γ. One soft mode can dominate that part in a cell, so these are medians over every cell.", "known_error": "These weren't themselves checked against measurements. In 356 oxide cells both constants were a median 2% above those of a method in VASP, whose static constant erred by about 25% against measured oxides. That one was 1.6 to 1.8 times too high for five of nine films with much La or Zr, and only 0.4 to 0.6 of the four highest measured constants, those of Nb₂O₅, SrTa₂O₆, LaLuO₃ and a bismuth borate.", "electronic_dielectric_constant": 3.43, "static_dielectric_constant": 8.93, "mean_born_charges_e": {"Al": 2.66, "N": -2.29, "O": -2.01}}, "run_times": ["r²SCAN+rVV10 relaxation, perturbation theory with a field and Allen–Feldman sums in our DFT code, 6 runs (99 atoms): 296 to 371 s each on 16 vCPUs (AMD EPYC, Intel Xeon)."]}